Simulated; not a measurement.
{"series": "Ions by the loss of OiPr from BMeₙ(OiPr), in the gas", "what_changes": "the number of Me ligands, n", "about": "These values are gathered from the members' own records, and the series may have further members that aren't given here. A pair of members is compared in the methods that have both. The methods disagree on it if two put it in opposite orders, each by more than any stated margin, and it's otherwise too close to tell if one is within that margin. Signs are counted likewise. A percentage is null where the mean size is within the margin. Agreement between methods doesn't show that they're right.", "quantities": [{"quantity": "the threshold at 0 K of dissociative attachment, with the electron on what is lost, in eV", "methods_and_checks": ["A threshold is the least energy that an electron has to bring for the parts at rest, with no barrier or resonance calculated, and a negative one means that the step gives out energy. Single points in PySCF, in a triple-zeta basis with diffuse functions (quadruple zeta for CCSD(T)), on ωB97X-D3(BJ) structures, with a shared spin–orbit shift and, unless the value is vertical, zero-point energy. A member may never have been made. Each ion has the lowest form that any start reached. Other isomers weren't searched for, and may lie lower. Thresholds of attachment aren't checked against measurements."], "members": [{"member": "e⁻ + B(OiPr) → B + OiPr⁻", "ωB97M-V": 4.68, "PBE0-D3(BJ)": 4.58, "r²SCAN-D4": 4.47, "B2GP-PLYP-D3(BJ)": 4.54, "CCSD(T)": 4.46}, {"member": "e⁻ + BMe(OiPr) → BMe + OiPr⁻", "ωB97M-V": 2.9, "PBE0-D3(BJ)": 3.27, "r²SCAN-D4": 3.29, "B2GP-PLYP-D3(BJ)": 3.09, "CCSD(T)": 2.86}, {"member": "e⁻ + BMe2(OiPr) → BMe2 + OiPr⁻", "ωB97M-V": 4.21, "PBE0-D3(BJ)": 4.03, "r²SCAN-D4": 3.87, "B2GP-PLYP-D3(BJ)": 4.11, "CCSD(T)": 4.15}], "agreement": {"margin": 0.05, "all methods": {"on_each_member's_sign": {"agree": 3, "disagree": 0}, "on_each_pair's_order": {"agree": 3, "disagree": 0}}, "PBE0-D3(BJ) against ωB97M-V": {"on_each_member's_sign": {"agree": 3, "disagree": 0}, "on_each_pair's_order": {"agree": 3, "disagree": 0}, "mean_difference": 0.03, "mean_absolute_difference_as_percent_of_the_mean_size": 5.5, "mean_absolute_difference_in_changes_between_members_as_percent_of_their_mean_size": 30.9}, "r²SCAN-D4 against ωB97M-V": {"on_each_member's_sign": {"agree": 3, "disagree": 0}, "on_each_pair's_order": {"agree": 3, "disagree": 0}, "mean_difference": -0.0533, "mean_absolute_difference_as_percent_of_the_mean_size": 8.0, "mean_absolute_difference_in_changes_between_members_as_percent_of_their_mean_size": 41.0}, "B2GP-PLYP-D3(BJ) against ωB97M-V": {"on_each_member's_sign": {"agree": 3, "disagree": 0}, "on_each_pair's_order": {"agree": 3, "disagree": 0}, "mean_difference": -0.0167, "mean_absolute_difference_as_percent_of_the_mean_size": 3.6, "mean_absolute_difference_in_changes_between_members_as_percent_of_their_mean_size": 18.5}, "CCSD(T) against ωB97M-V": {"on_each_member's_sign": {"agree": 3, "disagree": 0}, "on_each_pair's_order": {"agree": 3, "disagree": 0}, "mean_difference": -0.107, "mean_absolute_difference_as_percent_of_the_mean_size": 2.7, "mean_absolute_difference_in_changes_between_members_as_percent_of_their_mean_size": 10.1}}}, {"quantity": "the threshold at 0 K of dissociative ionisation, in eV", "methods_and_checks": ["A threshold is the least energy that an electron has to bring for the parts at rest, with no barrier or resonance calculated, and a negative one means that the step gives out energy. Single points in PySCF, in a triple-zeta basis with diffuse functions (quadruple zeta for CCSD(T)), on ωB97X-D3(BJ) structures, with a shared spin–orbit shift and, unless the value is vertical, zero-point energy. A member may never have been made. Each ion has the lowest form that any start reached. Other isomers weren't searched for, and may lie lower. The check that follows covers only the members that are marked as within it. On 16 measured thresholds of dissociative ionisation (of halomethanes, three hydrides and three carbonyls), ωB97M-V is off by a mean of 0.25 eV (2.1%), which passes the limit of 3% that was set beforehand, as do its trends."], "members": [{"member": "e⁻ + B(OiPr) → B⁺ + OiPr + 2 e⁻", "ωB97M-V": 14.65, "PBE0-D3(BJ)": 14.85, "r²SCAN-D4": 14.9, "B2GP-PLYP-D3(BJ)": 14.78, "CCSD(T)": 14.52}, {"member": "e⁻ + BMe(OiPr) → BMe⁺ + OiPr + 2 e⁻", "ωB97M-V": 13.42, "PBE0-D3(BJ)": 13.42, "r²SCAN-D4": 13.32, "B2GP-PLYP-D3(BJ)": 13.48, "CCSD(T)": 13.56}, {"member": "e⁻ + BMe2(OiPr) → BMe2⁺ + OiPr + 2 e⁻", "ωB97M-V": 11.8, "PBE0-D3(BJ)": 11.74, "r²SCAN-D4": 11.65, "B2GP-PLYP-D3(BJ)": 11.88, "CCSD(T)": 12.05}], "agreement": {"margin": 0.05, "all methods": {"on_each_member's_sign": {"agree": 3, "disagree": 0}, "on_each_pair's_order": {"agree": 3, "disagree": 0}}, "PBE0-D3(BJ) against ωB97M-V": {"on_each_member's_sign": {"agree": 3, "disagree": 0}, "on_each_pair's_order": {"agree": 3, "disagree": 0}, "mean_difference": 0.0467, "mean_absolute_difference_as_percent_of_the_mean_size": 0.7, "mean_absolute_difference_in_changes_between_members_as_percent_of_their_mean_size": 9.1}, "r²SCAN-D4 against ωB97M-V": {"on_each_member's_sign": {"agree": 3, "disagree": 0}, "on_each_pair's_order": {"agree": 3, "disagree": 0}, "mean_difference": 0.0, "mean_absolute_difference_as_percent_of_the_mean_size": 1.3, "mean_absolute_difference_in_changes_between_members_as_percent_of_their_mean_size": 14.0}, "B2GP-PLYP-D3(BJ) against ωB97M-V": {"on_each_member's_sign": {"agree": 3, "disagree": 0}, "on_each_pair's_order": {"agree": 3, "disagree": 0}, "mean_difference": 0.09, "mean_absolute_difference_as_percent_of_the_mean_size": 0.7, "mean_absolute_difference_in_changes_between_members_as_percent_of_their_mean_size": 2.5}, "CCSD(T) against ωB97M-V": {"on_each_member's_sign": {"agree": 3, "disagree": 0}, "on_each_pair's_order": {"agree": 3, "disagree": 0}, "mean_difference": 0.0867, "mean_absolute_difference_as_percent_of_the_mean_size": 1.3, "mean_absolute_difference_in_changes_between_members_as_percent_of_their_mean_size": 13.3}}}, {"quantity": "the threshold at 0 K of dissociative attachment, with the electron on what remains, in eV", "methods_and_checks": ["A threshold is the least energy that an electron has to bring for the parts at rest, with no barrier or resonance calculated, and a negative one means that the step gives out energy. Single points in PySCF, in a triple-zeta basis with diffuse functions (quadruple zeta for CCSD(T)), on ωB97X-D3(BJ) structures, with a shared spin–orbit shift and, unless the value is vertical, zero-point energy. A member may never have been made. Each ion has the lowest form that any start reached. Other isomers weren't searched for, and may lie lower. Thresholds of attachment aren't checked against measurements."], "members": [{"member": "e⁻ + B(OiPr) → B⁻ + OiPr", "ωB97M-V": 6.08, "PBE0-D3(BJ)": 5.74, "r²SCAN-D4": 5.57, "B2GP-PLYP-D3(BJ)": 6.1, "CCSD(T)": 6.04}, {"member": "e⁻ + BMe2(OiPr) → BMe2⁻ + OiPr", "ωB97M-V": 5.88, "PBE0-D3(BJ)": 5.77, "r²SCAN-D4": 5.69, "B2GP-PLYP-D3(BJ)": 5.93, "CCSD(T)": 5.82}], "agreement": {"margin": 0.05, "all methods": {"on_each_member's_sign": {"agree": 2, "disagree": 0}, "on_each_pair's_order": {"agree": 0, "disagree": 1}}, "PBE0-D3(BJ) against ωB97M-V": {"on_each_member's_sign": {"agree": 2, "disagree": 0}, "on_each_pair's_order": {"agree": 0, "disagree": 0, "too_close_to_tell": 1}, "mean_difference": -0.225, "mean_absolute_difference_as_percent_of_the_mean_size": 3.8, "mean_absolute_difference_in_changes_between_members_as_percent_of_their_mean_size": 115.0}, "r²SCAN-D4 against ωB97M-V": {"on_each_member's_sign": {"agree": 2, "disagree": 0}, "on_each_pair's_order": {"agree": 0, "disagree": 1}, "mean_difference": -0.35, "mean_absolute_difference_as_percent_of_the_mean_size": 5.9, "mean_absolute_difference_in_changes_between_members_as_percent_of_their_mean_size": 160.0}, "B2GP-PLYP-D3(BJ) against ωB97M-V": {"on_each_member's_sign": {"agree": 2, "disagree": 0}, "on_each_pair's_order": {"agree": 1, "disagree": 0}, "mean_difference": 0.035, "mean_absolute_difference_as_percent_of_the_mean_size": 0.6, "mean_absolute_difference_in_changes_between_members_as_percent_of_their_mean_size": 15.0}, "CCSD(T) against ωB97M-V": {"on_each_member's_sign": {"agree": 2, "disagree": 0}, "on_each_pair's_order": {"agree": 1, "disagree": 0}, "mean_difference": -0.05, "mean_absolute_difference_as_percent_of_the_mean_size": 0.8, "mean_absolute_difference_in_changes_between_members_as_percent_of_their_mean_size": 10.0}}}]}